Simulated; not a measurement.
{"formula": "SnSb3", "space_group": "Pmm2", "property": "Mössbauer parameters", "of": {"nucleus": "121Sb"}, "method": {"name": "r²SCAN+rVV10", "program": "dft", "known_error": "In our tests its isomer shifts missed 16 measured ones by 0.5 mm/s on average, and its quadrupole couplings missed 83 measured ones of various elements, three of them Sb's, by 10% in the median."}, "notes": ["The parameters are for atoms at rest. Velocities are for the γ ray of 37.13 keV. The coupling is eQVzz, for the ground level's tabulated quadrupole moment Q of −543 mb (Stone, IAEA, INDC(NDS)-0833, 2021). A site's number counts its element's sites in the structure's order.", "The isomer shift is against InSb, from the density at the nucleus by a straight line that is fitted to the measured shifts of 16 sites. In our tests that line put InSb itself at +0.47 mm/s, and not at zero. How well it ranks similar crystals hasn't been tested.", "Spin–orbit coupling is left out, which can move the gradients at and beside Sn and Sb. In our tests it moved some heavy elements' by next to nothing, and Bi's in Bi₂Se₃ by over half."], "caution": "Some of these results are doubtful; see the notes after them.", "structure": {"cell": {"a": 4.28, "b": 6.096, "c": 4.503}, "sites": [["Sn", "1a", 0, 0, 0], ["Sb", "1b", 0, 0.5, 0.0677], ["Sb", "1c", 0.5, 0, 0.5487], ["Sb", "1d", 0.5, 0.5, 0.5042]], "relaxed_in": "r²SCAN+rVV10", "starting_structure": "a calculated one from the Alexandria database"}, "values": {"sites": {"Sb1": {"isomer_shift_mm_per_s": -2.04, "quadrupole_coupling_mm_per_s": 3.85, "Vzz_1e21_V_per_m2": -8.78, "asymmetry": 0.41, "Vzz_axis": "along b (towards a neighbouring Sn)"}, "Sb2": {"isomer_shift_mm_per_s": -1.71, "quadrupole_coupling_mm_per_s": -6.47, "Vzz_1e21_V_per_m2": 14.8, "asymmetry": 0.29, "Vzz_axis": "along b (towards a neighbouring Sb)"}, "Sb3": {"isomer_shift_mm_per_s": -2.52, "quadrupole_coupling_mm_per_s": 0.84, "Vzz_1e21_V_per_m2": -1.92, "asymmetry": 0.66, "Vzz_axis": "along c"}}, "mean_isomer_shift_mm_per_s": -2.09}, "ground_state": {"method": "r²SCAN+rVV10", "program": "dft", "energy_above_hull_meV_per_atom": 22, "magnetic_order": "none"}, "notes_on_the_results": {"notes": ["At Sb3, a coarser mesh of k-points changes the quadrupole coupling by 0.12 mm/s.", "By Löwdin's projections, Sb1's valence shell holds 1.73 s and 3.23 p electrons, of which the p orbital along the axis of Vzz holds 1.13 electrons, and the two across it 1.05 each on average; Sb2's valence shell holds 1.70 s and 3.30 p electrons, of which the p orbital along the axis of Vzz holds 1.02 electrons, and the two across it 1.14 each on average; Sb3's valence shell holds 1.77 s and 3.16 p electrons, of which the p orbital along the axis of Vzz holds 1.07 electrons, and the two across it 1.04 each on average. These counts move charge from anions to cations, so they compare only between sites with like neighbours, and to about 0.03 electron. In our tests an imbalance of under 0.2 electron followed the gradient poorly. In a few test crystals an s electron was worth about −19 mm/s of shift, and a p electron +1.", "The remaining notes are on the crystal's structure and ground state.", "Another structure of this formula, one built by analogy with a form of SnP₃, in space group R-3m, lies 17 meV per atom below the crystal."]}, "run_times": {"this_property": ["r²SCAN+rVV10 single point with electric field gradients, 2 runs (4 atoms): 18 s (3,276 k-points) and 38 s (8,398 k-points) on 16 vCPUs (AMD EPYC).", "r²SCAN+rVV10 single point (4 atoms, 1,760 k-points): 12 s on 16 vCPUs (AMD EPYC).", "Together these used 18 vCPU-minutes."]}}